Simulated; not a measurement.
{"what": "The least recoil energy that knocks CuCl off a surface, as in sputtering and in the ion step of plasma atomic layer etching", "surface": "bare Cu(110), then modified (added Cl: 8 in the cell, or 11.2 per nm²)", "kick": "It's given to the group CuCl, led by its Cu, with ligands that it shared with its neighbours, along the outward normal. All its atoms get the same velocity, whereas a real collision usually hits one. Of a recoil of the Cu alone, only 64% would be the motion of the group as a whole, so its threshold could be quite different.", "series": "Other records change the material, its ending, the modifier, its coverage, the kicked atoms or the angle.", "method": "Born–Oppenheimer molecular dynamics in plane-wave PAW DFT, with r²SCAN in VASP, a cutoff of 400 eV and no dipole correction. It has a shifted 2×2 mesh, Gaussian smearing of 0.2 eV, whose free energy it follows, and the PAW files Cl and Cu.", "search": "The kicked atoms are given one common velocity, and the rest start still, at 0 K. Velocity Verlet moves them on VASP's forces, with no thermostat and a time step that keeps each move under about 0.1 Å. As bonds stretch, the electrons are solved again from spin-polarised starts, and a lower state is taken. A trial near the threshold then goes back to about where that state became the lower. The energy that it still gains is added to the outward motion of the kicked atoms and their ligands. A trial ends once the leading atom has turned back, or has come clear, with whatever it carries, by 2.5 Å more than the covalent radii's sum and at least 4 Å, or by 0.8 Å less once it's over the whole slab and pulled by under 0.2 eV/Å. One that does neither in 1.6 ps or 700 steps, or that nears the slab's next image, counts as not leaving. One that is clear counts as leaving if it has energy to spare. That is its kinetic energy along the normal, less the binding that remains and the numerical drift of the total energy, of which a hot molecule, or one with atoms that weren't kicked, is charged only its rise's share. The binding comes from the slab and the fragment calculated apart, each neutral and as it stands. Kicks are tried until one that takes it off and one that doesn't lie within 6%. That assumes that a stronger kick never does less, which can fail where the atom runs into others or can take them with it. Where that seemed likely, a weaker kick was tried too.", "limits": "This is one site and one direction, and counts only the first flight. What leaves is taken to be neutral, and the electrons stay in their lowest state that was found. Their total spin is free to change, which a real flight may be too quick for, and would then cost more. There are no vibrations, which would spread the threshold, and no spin–orbit coupling, which would lower it for a heavy open-shell atom. It isn't the ion energy at which sputtering begins, since an ion passes on only part of its energy, and that has to be turned outwards.", "check_against_measurements": "Three thresholds in r²SCAN were checked against electron-beam damage. A threshold's largest part is the energy to free an atom, which was checked by 24 elements' cohesive energies, without zero-point or spin–orbit terms. In r²SCAN those are a mean of 0.36 eV (6%) off, and the differences between elements 0.51 eV (25%), of which 94% have the right sign. The three thresholds meet the marks that were set beforehand, but those differences miss theirs, of 20%, so a comparison between elemental solids is rough. Cu's own cohesive energy is 3.86 eV, 10.7% over the measured one (Kittel, 2005). Its bonds to other elements weren't checked.", "slab": "Cu₆₄Cl₈, over 72 Å². The slab was cut from the bulk crystal, with 8 atomic layers. The lowest 3 are held at the bulk's places. The modified layer is the lowest, in r²SCAN+rVV10 in our DFT code, of those that learned potentials proposed after 13,723 trial structures. A plasma leaves a layer that is less ordered, and often thicker. Its lattice is r²SCAN+rVV10's, from our DFT code. Its free atoms were relaxed in r²SCAN in VASP, to a largest force of 0.03 eV/Å.", "threshold_in_r²SCAN": {"eV": 4.08, "between_eV": [3.885, 4.099], "found": "where the spare energy vanishes, by interpolation", "the_Cu_leaves_just_above_it_as": "CuCl₂"}, "the_kicked_atoms": {"about": "In r²SCAN, before the kick. Bonds are judged by distance, up to 1.25 times the covalent radii's sum, but none is counted between a compound's cations, and only one for an H on a non-metal. Bader's charges scatter by about 0.1 e between like atoms.", "kicked_mass_Da": 99.0, "depth_of_the_Cu_under_the_highest_atom_Å": 0.84, "bonds_to_the_rest_Å": {"Cu–Cu": [2.48, 2.75, 2.78], "Cu–Cl": [2.17, 2.33], "Cl–Cu": [2.3]}, "bonds_within_the_group_Å": {"Cu–Cl": [2.17]}, "Bader_charges_e": {"the_kicked_Cu": 0.59, "the_whole_group": 0.06, "mean_of_the_atoms_that_hold_it": {"Cl": -0.53, "Cu": 0.35}}}, "frozen_removal_energy": {"about": "The energy to take the kicked atoms far away with every atom frozen, theirs and the slab's, as single points on the r²SCAN structure. The slab and the free atoms are each neutral, and each the lowest that a few starting spins led to. The other methods start from r²SCAN's electronic states, and only rVV10 has long-range dispersion. Nothing relaxes, so it's more than a desorption energy.", "eV": {"r²SCAN": 3.41, "r²SCAN+rVV10": 3.74, "PBEsol": 3.55, "RPBE": 2.1}, "the_methods": "agree that it costs energy", "spread_eV": 1.63, "spread_%_of_r²SCAN's": 47.8, "moments_in_r²SCAN_μB": {"free CuCl": 0, "the slab that is left": 0.0}}, "trials_in_r²SCAN": [{"kick_eV": 3.309, "outcome": "CuCl₂ comes clear, but would fall back", "after_fs": 446, "steps_calculated": 104, "highest_rise_of_the_group's_centre_Å": 3.98, "binding_that_remains_eV": 0.38, "spare_eV": -0.36, "gained_by_changes_of_spin_state_eV": 0.02, "drift_of_the_total_energy_%_of_the_kick": 4.0}, {"kick_eV": 3.683, "outcome": "CuCl₂ comes clear, but would fall back", "after_fs": 406, "steps_calculated": 97, "highest_rise_of_the_group's_centre_Å": 4.49, "binding_that_remains_eV": 0.38, "spare_eV": -0.22, "gained_by_changes_of_spin_state_eV": 0.02, "drift_of_the_total_energy_%_of_the_kick": 4.8}, {"kick_eV": 3.885, "outcome": "CuCl₂ comes clear, but would fall back", "after_fs": 383, "steps_calculated": 94, "highest_rise_of_the_group's_centre_Å": 4.62, "spare_eV": -0.09, "gained_by_changes_of_spin_state_eV": 0.03, "drift_of_the_total_energy_%_of_the_kick": 4.3}, {"kick_eV": 4.099, "outcome": "CuCl₂ leaves", "after_fs": 371, "steps_calculated": 93, "highest_rise_of_the_group's_centre_Å": 4.79, "kinetic_energy_along_the_normal_eV": 0.43, "binding_that_remains_eV": 0.37, "spare_eV": 0.01, "drift_of_the_total_energy_%_of_the_kick": 2.4}, {"kick_eV": 4.562, "outcome": "CuCl₂ leaves", "after_fs": 351, "steps_calculated": 92, "highest_rise_of_the_group's_centre_Å": 5.0, "kinetic_energy_along_the_normal_eV": 0.57, "binding_that_remains_eV": 0.39, "spare_eV": 0.11, "gained_by_changes_of_spin_state_eV": 0.04, "drift_of_the_total_energy_%_of_the_kick": 2.5}, {"kick_eV": 4.813, "outcome": "CuCl₂ leaves", "after_fs": 299, "steps_calculated": 83, "highest_rise_of_the_group's_centre_Å": 4.79, "binding_that_remains_eV": 0.39, "spare_eV": 0.16, "gained_by_changes_of_spin_state_eV": 0.02, "drift_of_the_total_energy_%_of_the_kick": 3.1}, {"kick_eV": 5.078, "outcome": "CuCl₂ leaves", "after_fs": 295, "steps_calculated": 84, "highest_rise_of_the_group's_centre_Å": 4.87, "binding_that_remains_eV": 0.46, "spare_eV": 0.13, "gained_by_changes_of_spin_state_eV": 0.01, "drift_of_the_total_energy_%_of_the_kick": 3.3}], "the_slowest_flight_that_left": {"about": "In r²SCAN, after the kick of 4.099 eV. The rise, the kinetic energy and the pull are along the normal, for the centre of mass of the kicked atoms with any ligands that hung on them, less any that have broken away. Their moment is that within the PAW spheres, which hold only part of it.", "columns": ["fs", "rise_Å", "kinetic_energy_eV", "the_cell's_potential_energy_eV", "pull_back_eV_per_Å", "moment_μB"], "rows": [[20.96, 0.58, 3.6, 0.49, 1.31, 0.0], [37.98, 1.01, 2.95, 1.01, 1.51, 0.0], [61.44, 1.53, 2.15, 1.56, 1.43, 0.0], [90.15, 2.06, 1.41, 2.05, 1.23, 0.0], [123.66, 2.54, 0.81, 2.13, 1.13, 0.0], [163.46, 3.0, 0.76, 2.19, -1.18, 0.0], [201.48, 3.51, 0.79, 2.31, 1.13, 0.38], [257.68, 4.02, 0.24, 2.51, -0.11, 0.46], [320.19, 4.53, 0.3, 2.66, 0.99, 0.0]], "hardest_pull_eV_per_Å": 1.88, "at_a_rise_of_Å": 1.61, "as_CuCl₂_comes_clear": {"angle_from_the_normal_deg": 19, "kinetic_energy_of_its_sideways_motion_eV": 0.05, "kinetic_energy_of_its_rotation_and_vibration_eV": 0.83, "kinetic_energy_of_the_slab_eV": 0.61, "largest_move_of_an_atom_of_the_slab_Å": 0.8}}, "tests_of_the_method": {"The frozen removal energy in r²SCAN on a Γ-centred 3×5 mesh": {"eV": 3.44, "difference_eV": 0.03, "difference_%": 0.8}}, "structure": {"about": "In Å, with atoms counted from 0.", "cell": [[10.07, 0.0, 0.0], [0.0, 7.121, 0.0], [0.0, 0.0, 26.0]], "symbols": ["Cu", "Cu", "Cu", "Cu", "Cu", "Cu", "Cu", "Cu", "Cu", "Cu", "Cu", "Cu", "Cu", "Cu", "Cu", "Cu", "Cu", "Cu", "Cu", "Cu", "Cu", "Cu", "Cu", "Cu", "Cu", "Cu", "Cu", "Cu", "Cu", "Cu", "Cu", "Cu", "Cu", "Cu", "Cu", "Cu", "Cu", "Cu", "Cu", "Cu", "Cu", "Cu", "Cu", "Cu", "Cu", "Cu", "Cu", "Cu", "Cu", "Cu", "Cu", "Cu", "Cu", "Cu", "Cu", "Cu", "Cu", "Cu", "Cu", "Cu", "Cu", "Cu", "Cu", "Cu", "Cl", "Cl", "Cl", "Cl", "Cl", "Cl", "Cl", "Cl"], "positions": [[1.259, 1.78, 2.0], [1.259, 5.34, 2.0], [3.776, 1.78, 2.0], [3.776, 5.34, 2.0], [6.294, 1.78, 2.0], [6.294, 5.34, 2.0], [8.811, 1.78, 2.0], [8.811, 5.34, 2.0], [2.518, 3.56, 3.259], [2.518, 0.0, 3.259], [5.035, 3.56, 3.259], [5.035, 0.0, 3.259], [7.552, 3.56, 3.259], [7.552, 0.0, 3.259], [0.0, 3.56, 3.259], [0.0, 0.0, 3.259], [3.776, 5.34, 4.518], [3.776, 1.78, 4.518], [6.294, 5.34, 4.518], [6.294, 1.78, 4.518], [8.811, 5.34, 4.518], [8.811, 1.78, 4.518], [1.259, 5.34, 4.518], [1.259, 1.78, 4.518], [5.035, -0.002, 5.813], [5.04, 3.562, 5.809], [7.549, 0.001, 5.781], [7.551, 3.56, 5.802], [0.002, -0.002, 5.776], [-0.001, 3.562, 5.799], [2.52, -0.002, 5.81], [2.519, 3.56, 5.819], [6.284, 1.795, 7.095], [6.289, 5.327, 7.113], [8.809, 1.783, 7.077], [8.806, 5.34, 7.068], [1.264, 1.79, 7.072], [1.274, 5.331, 7.101], [3.773, 1.78, 7.08], [3.778, 5.336, 7.079], [7.576, 3.558, 8.388], [7.524, 0.013, 8.291], [-0.01, 3.565, 8.348], [0.021, 0.006, 8.267], [2.521, 3.557, 8.42], [2.529, 0.003, 8.384], [5.004, 3.554, 8.395], [5.019, 0.002, 8.385], [8.798, 5.411, 9.58], [8.843, 1.755, 9.619], [1.268, 5.373, 9.59], [1.259, 1.761, 9.615], [2.488, 7.24, 11.015], [3.741, 1.774, 9.653], [6.278, 5.338, 9.615], [6.286, 1.779, 9.601], [0.418, 1.476, 11.987], [-0.011, 3.588, 10.804], [2.51, 1.698, 13.301], [2.456, 3.332, 11.092], [5.012, -0.011, 10.948], [3.761, 5.339, 9.641], [4.892, 3.562, 11.009], [7.622, 3.558, 10.926], [3.861, 6.956, 12.944], [6.359, -1.85, 11.947], [0.745, 0.759, 14.143], [3.688, 3.514, 13.101], [-1.24, 0.021, 11.163], [1.296, -1.779, 11.866], [-1.056, 3.288, 12.789], [6.263, 1.771, 11.914]], "held_atoms": [0, 1, 2, 3, 4, 5, 6, 7, 8, 9, 10, 11, 12, 13, 14, 15, 16, 17, 18, 19, 20, 21, 22, 23], "kicked_atoms": [58, 66], "direction_of_the_kick": [0, 0, 1], "moves_of_over_0.2_Å_by_the_end_of_the_trial_at_4.099_eV": {"Cu 58": [-0.53, 1.12, 4.61], "Cu 59": [0.03, -0.3, -0.1], "Cu 60": [-0.09, -0.12, 0.28], "Cu 63": [0.13, -0.12, 0.15], "Cl 64": [-0.53, 0.6, 0.08], "Cl 65": [-0.26, -0.04, 0.18], "Cl 66": [2.67, 2.4, 5.1], "Cl 67": [-2.91, -1.22, 3.23], "Cl 68": [0.18, -0.35, 0.35], "Cl 69": [0.53, -0.52, 0.23], "Cl 70": [0.26, -0.24, 0.18], "Cl 71": [-0.06, 0.11, 0.17]}}, "run_times": ["r²SCAN relaxation in VASP (72 atoms): 4,225 s on 32 vCPUs (Intel Xeon).", "single point in VASP (r²SCAN), 11 runs (69 to 72 atoms): 387 to 1,625 s each on 32 vCPUs (AMD EPYC, Intel Xeon).", "single points of a free atom or molecule in VASP, in several spin states (r²SCAN), 8 runs (2 to 3 atoms): 99 to 172 s each on 16 vCPUs (AMD EPYC, Intel Xeon).", "a leg of a r²SCAN trajectory in VASP, 28 runs (72 atoms): 2,776 to 10,228 s each on 32 vCPUs (AMD EPYC, Intel Xeon).", "single points in VASP (r²SCAN, r²SCAN+rVV10, PBEsol, RPBE), 2 runs (70 to 72 atoms): 399 to 586 s each on 32 vCPUs (AMD EPYC).", "single points of a free atom or molecule in VASP, in several spin states (r²SCAN, r²SCAN+rVV10, PBEsol, RPBE) (2 atoms): 110 s on 16 vCPUs (AMD EPYC).", "r²SCAN single point in VASP, with Bader's charges by critic2 (72 atoms): 695 s on 32 vCPUs (Intel Xeon)."]}